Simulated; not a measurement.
{"formula": "V2O3F3", "space_group": "P1", "property": "a calculation that gave no result", "of": {"calculation": "a switching path"}, "method": {"name": "a switching path, for the crystal as relaxed in r²SCAN+U (U = 1 eV on V)", "program": "The DFT code for the ground state"}, "notes": ["The remaining notes are on the crystal's structure and ground state.", "r²SCAN+U can choose the wrong magnetic order, or give one to a crystal that really has none.", "A U can give moments to a compound with one d electron that really has none, as it does the metal SrVO₃, and VO₂, whose ions really pair."], "caution": "The crystal's structure or ground state is in some doubt; see the notes after the results.", "structure": {"cell": {"a": 5.165, "b": 5.154, "c": 12.987, "alpha": 88.94, "beta": 89.8, "gamma": 60.29}, "sites": [["V", "1a", 0, 0, 0], ["V", "1a", 0.0265, 0.9633, 0.5], ["V", "1a", 0.3223, 0.3583, 0.3408], ["V", "1a", 0.391, 0.3447, 0.8275], ["V", "1a", 0.6467, 0.657, 0.1588], ["V", "1a", 0.7209, 0.6298, 0.6685], ["O", "1a", 0.0063, 0.4257, 0.7408], ["O", "1a", 0.1342, 0.2334, 0.4044], ["O", "1a", 0.2675, 0.6532, 0.4074], ["O", "1a", 0.3703, 0.7664, 0.0755], ["O", "1a", 0.4376, 0.5542, 0.7379], ["O", "1a", 0.602, 0.4369, 0.2387], ["O", "1a", 0.6791, 0.249, 0.9039], ["O", "1a", 0.8047, 0.9125, 0.0748], ["O", "1a", 0.9239, 0.7715, 0.5748], ["F", "1a", 0.0437, 0.5648, 0.2374], ["F", "1a", 0.1066, 0.6684, 0.905], ["F", "1a", 0.2523, 0.1045, 0.9066], ["F", "1a", 0.3562, 0.9189, 0.5763], ["F", "1a", 0.4724, 0.996, 0.2381], ["F", "1a", 0.585, 0.9953, 0.7462], ["F", "1a", 0.7001, 0.0843, 0.3995], ["F", "1a", 0.7675, 0.3448, 0.5664], ["F", "1a", 0.9415, 0.3513, 0.0743]], "relaxed_in": "r²SCAN+U (U = 1 eV on V)", "starting_structure": "a calculated one from the Materials Project"}, "ground_state": {"method": "r²SCAN+U", "program": "dft", "energy_above_hull_meV_per_atom": 16, "magnetic_order": "antiferromagnetic"}, "notes_on_the_results": {"notes": ["The polarisation would be the change from a reference, a non-polar structure halfway to the reversed crystal, and each one that DFT was given couldn't be relaxed, or changed too far as it relaxed. The search found only far references, which take a large shear, or a shift of over 1.2 Å for some atom or 0.56 Å as a root mean square. A real crystal may well not switch by so long a route.", "The remaining notes are on the crystal's structure and ground state.", "Another structure of this formula, one built by analogy in space group P-1, is large and not calculated here, and lies about 11 meV per atom below the crystal by learned potentials' estimate. The estimate rests on a structure that a learned potential relaxed, and DFT didn't."]}, "run_times": {"this_calculation": ["The learned potential PET-OMat, screening of polarisation-switching paths (48 atoms, 2 paths): 51 s on 4 vCPUs (AMD EPYC).", "r²SCAN+U relaxation, unconverged, 4 runs (48 atoms, 20 k-points, spin-polarised, 30 steps): 3.4 to 3.9 min each on 16 vCPUs (AMD EPYC), summing to 15 min.", "r²SCAN+U relaxation, 8 runs (48 atoms, spin-polarised): from 45 s (18 k-points, 9 steps) to 20 min (144 k-points, 33 steps) on 16 vCPUs (AMD EPYC), summing to 36 min.", "r²SCAN+U single point, 4 runs (48 atoms, spin-polarised): from 52 s (72 k-points) to 2.6 min (144 k-points) on 16 vCPUs (AMD EPYC), summing to 7.6 min.", "Together these used 16 vCPU-hours."]}}